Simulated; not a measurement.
{"formula": "YWN3", "space_group": "Cmcm", "property": "large polarons", "method": {"name": "r²SCAN, by Fröhlich's model and Feynman's solution of it, from the band masses, the Born charges and the vibrations at Γ", "program": "dft", "known_error": "In our tests on six simple semiconductors and halides, the electrons' coupling lay within 20% of the value that follows from measurements in five (listed by Devreese, arXiv:cond-mat/0004497) and was half of it in CuCl (whose measured phonon we took from memory), and holes, edges of d or f bands and compounds of Pb, Bi or Po weren't tested."}, "notes": ["Spin–orbit coupling is left out. Where an edge is made of the levels of W, other than s levels, it can change that carrier's mass severalfold, and the other values change with the mass.", "Masses are in electron masses, at the polar phonons' energy from each band edge, and α is the Fröhlich coupling. The model leaves out short-range forces, which can trap a carrier whatever its α.", "Here k is in the reciprocal vectors of the cell that is given.", "The remaining notes are on the crystal's structure and ground state.", "The gap in r²SCAN is typically 20 to 30% too narrow, by our tests."], "caution": "Some of these results are doubtful; see the notes after them.", "structure": {"cell": {"a": 3.434, "b": 13.166, "c": 6.029}, "sites": [["Y", "4c", 0, 0.1846, 0.25], ["W", "4c", 0, 0.429, 0.25], ["N", "4c", 0, 0.9965, 0.25], ["N", "8f", 0, 0.3404, 0.0186]], "relaxed_in": "r²SCAN", "starting_structure": "a calculated one from the Materials Project"}, "values": {"electron_frohlich_coupling": 1.24, "electron_polaron_binding_meV": 87, "electron_polaron_mass_m_e": 1.0, "hole_frohlich_coupling": 1.4, "hole_polaron_binding_meV": 100, "hole_polaron_mass_m_e": 1.6, "mean_longitudinal_polar_phonon_meV": 72}, "ground_state": {"method": "r²SCAN", "program": "dft", "energy_above_hull_meV_per_atom": 28, "magnetic_order": "none"}, "notes_on_the_results": {"notes": ["ε∞ is 7.41 and ε₀ is 17.8, and 1/ε∞ − 1/ε₀, as a mean over directions, is 0.0789. The longitudinal polar modes that screen most lie between 30 and 113 meV. One mean stands for them only roughly.", "Electrons, at a point near k = (0.51, 0, 0): the conductivity mass is 0.75, and α uses ⟨√m⟩² = 1.1. Summed over the polar modes, α is 1.24, and with a mean phonon of 69 meV the length √(ħ/2mω) is 7.1 Å. The polaron is bound by 86.6 meV, and its mass is 1.0. With the band's anisotropy, the coupling adds to the polaron's mass, to first order, as α = 1.75 would in a round band. By direction and band, the masses run from about 0.39 to 62 or more, so one mass stands for them only roughly.", "Holes, at Γ: the conductivity mass is 1.1, and α uses ⟨√m⟩² = 1.5. Summed over the polar modes, α is 1.40, and with a mean phonon of 70 meV the length √(ħ/2mω) is 6.1 Å. The polaron is bound by 100 meV, and its mass is 1.6. With the band's anisotropy, the coupling adds to the polaron's mass, to first order, as α = 2.00 would in a round band. By direction and band, the masses run from about 0.46 to 17 or more, so one mass stands for them only roughly. Many carriers would lie further from the edge than the band was followed, so the conductivity mass and the polaron's mass are rough.", "Each band within 0.12 eV of an edge is calculated out to 0.4 Å⁻¹ from it, and interpolated smoothly between the calculated directions. The conductivity mass is from the carriers' mean squared speed in those bands, by Boltzmann's weights. Their kT is set to two fifths of the phonons' energy, so that a parabolic band's current would be carried at that energy.", "For the coupling and the range of masses, a band is taken as a parabola in each direction, which understates α and the polaron's mass where it flattens further out. Where it doesn't reach the phonons' energy, the parabola is fitted where it comes nearest to that, and is rough. In the coupling, a split-off band counts by its Boltzmann factor at 300 K, or is left out if it's over 0.04 eV away and flat in some direction. A polaron's mass is the conductivity mass times the factor that Feynman's whole solution gives for the ellipsoid that best fits its band.", "With so narrow a calculated gap, ε∞ and a light band's mass can be far off, and the polarons' values with them.", "The remaining notes are on the crystal's structure and ground state.", "The crystal lies 28 meV per atom above another structure of this formula, one from our own calculations in space group Pnma."]}, "run_times": {"this_property": ["r²SCAN DFPT Γ-point phonons, permittivity and Born charges with their ground state (10 atoms, 144 k-points, further k-points of its own for the field's response): 23 s on 16 vCPUs (AMD EPYC).", "r²SCAN single point with band energies, 3 runs (10 atoms, 80 k-points): from 7 s (bands at 1 k-point) to 10 s (bands at 56 k-points) on 4 vCPUs (AMD EPYC), summing to 25 s.", "r²SCAN single point with band energies (10 atoms, 80 k-points, bands at 338 k-points): 30 s on 4 vCPUs (Intel Xeon).", "Together these used 9.8 vCPU-minutes."]}}